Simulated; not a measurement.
{"material": "amorphous ErNbO₄ on Si₃Ge", "family": "amorphous insulators on silicon, germanium and other cubic channels", "design": {"channel": "Si3Ge", "host": "Nb", "guest": "Er", "share": 0.5, "nitrogen": 0}, "what": "one periodic stack of amorphous ErNbO₄ and Si₃Ge(001), with two interfaces", "formula": "Er19Nb19Ge24O92Si64", "method": "A stack is periodic, with two abrupt interfaces on Si₃Ge(001), and has no native oxide, interlayer, hydrogen or fixed charge. The insulator has just enough extra anions to take the electrons of the faces' cut bonds. The channel is an unstrained, ordered cell of eight atoms, and not a random alloy. The insulator was melted and quenched between the faces by the learned potential PET-MAD, with every mass set to 25 u, under restraints that keep the channel whole, its back bonds free of anions, the anions apart and the film unpolarised. Then r²SCAN relaxed it for up to about eight steps at one k-point, with the channel's inner planes held, and lined up the two sides by the potentials at their atoms. The insulator's edges are medians over 6 cells of the glass alone, which PET-MAD quenched and r²SCAN relaxed. They are from PBE0 with 1/ε∞ of exact exchange, in one snapshot of PET-MAD's zero-point and 300 K vibrations. The channel's edges are HSE06's at r²SCAN's lattice, with the valence edge raised as spin–orbit coupling raises r²SCAN's. The code is our DFT code, but for the channel's lattice and spin–orbit shift and the glass's ε∞, which are VASP's.", "check_against_measurements": {"summary": "This method failed its check, against internal photoemission from one group on 12 channels and photoemission from seven groups on silicon. Between channels, a change in the insulator's conduction edge over the channel's valence edge was 0.68 eV off (root mean square), where 0.5 was allowed and predicting no change gives 0.70. A change of insulator was 0.69 eV off for electrons, against 0.64, and 0.87 for holes, against 0.92. Without silica, both were about twice as far off as predicting no change. Against internal photoemission, the conduction edges of insulators other than silica lay 0.5 eV too low on silicon, on average, and 0.5 eV too high on germanium. Barriers for holes were 0.7 eV too high on average, and Al₂O₃'s and HfO₂'s on silicon 0.9 to 2.3 eV too high. Nine of the alloy channels weren't compared, SiGe among them. The channel's gap, which the barrier for electrons subtracts, is unchecked, as are the density, the permittivity and the bonds.", "properties": {}}, "known_limit": "Where our DFT code holds a lanthanide's 4f shell in the core, it uses pslibrary's PAW files with an added f projector. That projector was set by agreement with VASP, so a repeat in VASP isn't wholly independent.", "caveats": ["The potential feels no long-range field, and it sets where the ions near the interface end up, and so the interface's dipole. Melting eight pairs again in r²SCAN moved their mean barriers by up to 0.7 eV, and the standard errors leave that out.", "A stack has a gap if r²SCAN gives it over 0.3 eV at its one k-point. The others are averaged in, and the mean is unsound if they are the majority.", "The learned potential treated Er as Y. DFT has Er with its 4f shell in the core, so the edges leave out any 4f levels.", "By our own rule, a cell is partly crystallised if its cations' strongest Bragg peak is over half a perfect crystal's. Glassy ones have 0.15 to 0.4 of it, and some lie between.", "The hybrid's gaps of these glasses can miss those of real films by about 2 eV either way. Silica's is 9.9 eV against a measured 8.9 (Afanas'ev and Stesmans, 2000)."], "this_stack": {"electron_barrier_ev": 0.92, "hole_barrier_ev": 3.528, "r2scan_gap_at_one_k_point_ev": 0.375}, "mean_of_all_stacks": {"electron_barrier_ev": 0.683, "hole_barrier_ev": 3.765, "percent_with_a_gap": 60.0}, "partly_crystallised": false, "strongest_bragg_peak_of_the_cations": 0.181, "mean_atom_of_the_channel_faces": {"bonds_to_insulator_anions": 2.125, "bonds_to_insulator_cations": 0.0, "bonds_along_the_face": 0.0, "share_with_under_four_bonds": 0.0}, "largest_force_left_ev_angstrom": 0.436, "quench_ps": 14.4, "structure_from_learned_potential": {"lattice_angstrom": [[10.99, 0.0, 0.0], [0.0, 10.99, 0.0], [0.0, 0.0, 31.976]], "sites_fractional": [["Si", 0.9806, 0.9677, 0.4303], ["Si", 0.2617, 0.2695, 0.4298], ["Si", 0.9879, 0.4835, 0.4333], ["Si", 0.2788, 0.7753, 0.433], ["Si", 0.4771, 0.9877, 0.435], ["Si", 0.8235, 0.2668, 0.4568], ["Si", 0.4728, 0.4739, 0.4281], ["Si", 0.777, 0.7473, 0.4309], ["Ge", 0.1173, 0.37, 0.3873], ["Si", 0.3769, 0.1266, 0.3891], ["Ge", 0.1279, 0.8687, 0.3869], ["Si", 0.3765, 0.6288, 0.3886], ["Ge", 0.6268, 0.3588, 0.3903], ["Si", 0.8701, 0.1326, 0.396], ["Ge", 0.6226, 0.8693, 0.3942], ["Si", 0.8847, 0.6205, 0.3852], ["Si", 0.9932, 0.2429, 0.3454], ["Ge", 0.2503, 0.0037, 0.3444], ["Si", 0.0022, 0.7483, 0.3425], ["Ge", 0.2479, 0.5029, 0.3448], ["Si", 0.4989, 0.2486, 0.3439], ["Ge", 0.7478, 0.0024, 0.3484], ["Si", 0.5026, 0.7495, 0.3453], ["Ge", 0.7457, 0.4958, 0.3449], ["Si", 0.1236, 0.1264, 0.3007], ["Si", 0.3764, 0.3736, 0.3007], ["Si", 0.1236, 0.6264, 0.3007], ["Si", 0.3764, 0.8736, 0.3007], ["Si", 0.6236, 0.1264, 0.3007], ["Si", 0.8764, 0.3736, 0.3007], ["Si", 0.6236, 0.6264, 0.3007], ["Si", 0.8764, 0.8736, 0.3007], ["Si", 0.9986, 0.0014, 0.2587], ["Si", 0.2514, 0.2486, 0.2587], ["Si", 0.9986, 0.5014, 0.2587], ["Si", 0.2514, 0.7486, 0.2587], ["Si", 0.4986, 0.0014, 0.2587], ["Si", 0.7514, 0.2486, 0.2587], ["Si", 0.4986, 0.5014, 0.2587], ["Si", 0.7514, 0.7486, 0.2587], ["Ge", 0.1236, 0.3736, 0.2158], ["Si", 0.3764, 0.1264, 0.2158], ["Ge", 0.1236, 0.8736, 0.2158], ["Si", 0.3764, 0.6264, 0.2158], ["Ge", 0.6236, 0.3736, 0.2158], ["Si", 0.8764, 0.1264, 0.2158], ["Ge", 0.6236, 0.8736, 0.2158], ["Si", 0.8764, 0.6264, 0.2158], ["Si", 0.9986, 0.2486, 0.1718], ["Ge", 0.2514, 0.0014, 0.1718], ["Si", 0.9986, 0.7486, 0.1718], ["Ge", 0.2514, 0.5014, 0.1718], ["Si", 0.4986, 0.2486, 0.1718], ["Ge", 0.7514, 0.0014, 0.1718], ["Si", 0.4986, 0.7486, 0.1718], ["Ge", 0.7514, 0.5014, 0.1718], ["Si", 0.1236, 0.1264, 0.1289], ["Si", 0.3764, 0.3736, 0.1289], ["Si", 0.1236, 0.6264, 0.1289], ["Si", 0.3764, 0.8736, 0.1289], ["Si", 0.6236, 0.1264, 0.1289], ["Si", 0.8764, 0.3736, 0.1289], ["Si", 0.6236, 0.6264, 0.1289], ["Si", 0.8764, 0.8736, 0.1289], ["Si", 0.9973, 0.0069, 0.0835], ["Si", 0.2431, 0.255, 0.0866], ["Si", 0.0003, 0.4967, 0.0873], ["Si", 0.2508, 0.7509, 0.0851], ["Si", 0.4973, 0.0005, 0.0902], ["Si", 0.7573, 0.2498, 0.0871], ["Si", 0.497, 0.502, 0.086], ["Si", 0.751, 0.7487, 0.0878], ["Ge", 0.1121, 0.3687, 0.0391], ["Si", 0.3696, 0.1232, 0.0506], ["Ge", 0.113, 0.8664, 0.041], ["Si", 0.3747, 0.6235, 0.0405], ["Ge", 0.6276, 0.3727, 0.046], ["Si", 0.8919, 0.1534, 0.0389], ["Ge", 0.6236, 0.8774, 0.0479], ["Si", 0.8759, 0.6233, 0.0475], ["Si", 0.9802, 0.2923, 0.9828], ["Ge", 0.2653, 0.986, 0.0043], ["Si", 0.0007, 0.7208, 0.9999], ["Ge", 0.2179, 0.5237, 0.0007], ["Si", 0.5113, 0.2259, 0.0121], ["Ge", 0.7339, 0.0343, 0.0122], ["Si", 0.5095, 0.8127, 0.9903], ["Ge", 0.7608, 0.4947, 0.0017], ["O", 0.0597, 0.5301, 0.4755], ["O", 0.7098, 0.4875, 0.8724], ["O", 0.5233, 0.0577, 0.476], ["Nb", 0.3155, 0.2042, 0.5773], ["O", 0.3358, 0.9758, 0.7932], ["O", 0.1879, 0.5135, 0.6556], ["O", 0.4399, 0.4554, 0.6251], ["O", 0.5989, 0.6707, 0.6955], ["Nb", 0.0859, 0.5557, 0.8285], ["O", 0.2966, 0.24, 0.6379], ["O", 0.559, 0.2509, 0.9087], ["O", 0.696, 0.061, 0.5609], ["Er", 0.0615, 0.8459, 0.8454], ["O", 0.9086, 0.7597, 0.9622], ["Nb", 0.6189, 0.0424, 0.61], ["O", 0.1996, 0.2451, 0.4758], ["O", 0.604, 0.8812, 0.6248], ["O", 0.2149, 0.0347, 0.9541], ["O", 0.52, 0.5226, 0.473], ["O", 0.4034, 0.5838, 0.7936], ["O", 0.1222, 0.8107, 0.7019], ["O", 0.6522, 0.1595, 0.7526], ["O", 0.6067, 0.5913, 0.5587], ["O", 0.7696, 0.0955, 0.6429], ["O", 0.8756, 0.7591, 0.804], ["Nb", 0.5105, 0.6179, 0.7459], ["O", 0.4059, 0.7051, 0.6389], ["Nb", 0.823, 0.8662, 0.9207], ["O", 0.8825, 0.7425, 0.7211], ["O", 0.6395, 0.3404, 0.6558], ["O", 0.7339, 0.2307, 0.8431], ["Er", 0.1041, 0.2732, 0.8699], ["O", 0.035, 0.2623, 0.9378], ["O", 0.4288, 0.299, 0.9782], ["O", 0.2134, 0.7252, 0.4743], ["O", 0.0249, 0.5469, 0.7718], ["O", 0.885, 0.8515, 0.4429], ["Nb", 0.7988, 0.3998, 0.6644], ["Er", 0.765, 0.7339, 0.6619], ["O", 0.9194, 0.21, 0.4888], ["Er", 0.5839, 0.6436, 0.9074], ["O", 0.6947, 0.2938, 0.4812], ["O", 0.2987, 0.5536, 0.5612], ["Er", 0.4814, 0.8403, 0.6809], ["O", 0.8949, 0.0199, 0.7118], ["O", 0.1012, 0.6254, 0.9807], ["O", 0.6438, 0.6552, 0.7815], ["Nb", 0.3064, 0.5892, 0.6172], ["O", 0.2744, 0.4736, 0.9502], ["Er", 0.6918, 0.8196, 0.8292], ["O", 0.4571, 0.4556, 0.7265], ["O", 0.2458, 0.8543, 0.8765], ["Nb", 0.7712, 0.2403, 0.786], ["O", 0.6481, 0.3561, 0.5626], ["Er", 0.354, 0.3932, 0.7868], ["O", 0.3189, 0.9645, 0.6776], ["O", 0.1747, 0.316, 0.5675], ["Nb", 0.3805, 0.3606, 0.9262], ["Er", 0.4552, 0.3002, 0.6791], ["O", 0.769, 0.7217, 0.8891], ["O", 0.9601, 0.9188, 0.8981], ["Nb", 0.9901, 0.1955, 0.7203], ["O", 0.174, 0.702, 0.8138], ["Nb", 0.599, 0.4759, 0.5981], ["O", 0.18, 0.7189, 0.6095], ["Nb", 0.1574, 0.9597, 0.6812], ["O", 0.8812, 0.4043, 0.9741], ["Er", 0.1156, 0.3314, 0.6354], ["O", 0.7697, 0.9903, 0.9596], ["O", 0.3537, 0.386, 0.445], ["Nb", 0.7076, 0.071, 0.704], ["Er", 0.6901, 0.5024, 0.5004], ["O", 0.777, 0.6688, 0.4746], ["Er", 0.0525, 0.6113, 0.7016], ["O", 0.4252, 0.7685, 0.7438], ["O", 0.4791, 0.4685, 0.8947], ["O", 0.827, 0.2485, 0.7061], ["O", 0.1329, 0.0723, 0.8643], ["O", 0.7333, 0.5429, 0.6318], ["Er", 0.2555, 0.4287, 0.5106], ["O", 0.4635, 0.6739, 0.001], ["O", 0.9774, 0.4304, 0.858], ["Nb", 0.0229, 0.7705, 0.6042], ["O", 0.222, 0.2269, 0.8051], ["O", 0.0421, 0.1361, 0.6597], ["Er", 0.0228, 0.7343, 0.4842], ["O", 0.7656, 0.9655, 0.7849], ["O", 0.5205, 0.7561, 0.8549], ["O", 0.0342, 0.9353, 0.7842], ["O", 0.6785, 0.9075, 0.7044], ["O", 0.2118, 0.4458, 0.8373], ["Nb", 0.2737, 0.1112, 0.7688], ["Er", 0.076, 0.1287, 0.514], ["O", 0.0162, 0.6571, 0.872], ["O", 0.6025, 0.1258, 0.989], ["O", 0.7122, 0.9521, 0.8814], ["O", 0.9841, 0.7424, 0.55], ["O", 0.1411, 0.0796, 0.7289], ["Er", 0.825, 0.587, 0.7676], ["O", 0.9156, 0.3485, 0.629], ["Er", 0.3598, 0.7752, 0.8157], ["O", 0.0878, 0.9362, 0.6257], ["Nb", 0.9307, 0.0423, 0.6228], ["O", 0.3739, 0.8838, 0.446], ["O", 0.2341, 0.0753, 0.5581], ["O", 0.2845, 0.2527, 0.8989], ["Nb", 0.6128, 0.3492, 0.8647], ["O", 0.9604, 0.0991, 0.5728], ["O", 0.3983, 0.2922, 0.5345], ["O", 0.8703, 0.8762, 0.6214], ["O", 0.3785, 0.2151, 0.7404], ["Nb", 0.8945, 0.8874, 0.7594], ["O", 0.0732, 0.3324, 0.708], ["O", 0.4799, 0.1261, 0.5901], ["Nb", 0.258, 0.0118, 0.8973], ["O", 0.7127, 0.562, 0.9547], ["O", 0.4204, 0.0379, 0.8879], ["Er", 0.5865, 0.0454, 0.9211], ["O", 0.9414, 0.2043, 0.779], ["O", 0.8651, 0.5099, 0.7035], ["Er", 0.8796, 0.5457, 0.9063], ["O", 0.5841, 0.818, 0.9467], ["O", 0.5111, 0.3367, 0.82], ["O", 0.3943, 0.9023, 0.9837], ["O", 0.5608, 0.1037, 0.6735], ["O", 0.7542, 0.3994, 0.778], ["O", 0.0477, 0.9681, 0.4764], ["O", 0.8624, 0.4134, 0.4501], ["Er", 0.5785, 0.187, 0.5216], ["O", 0.9562, 0.6595, 0.6419]]}, "structure_after_r2scan": {"lattice_angstrom": [[10.99, 0.0, 0.0], [0.0, 10.99, 0.0], [0.0, 0.0, 31.976]], "sites_fractional": [["Si", 0.9796, 0.9696, 0.4311], ["Si", 0.2561, 0.2672, 0.4268], ["Si", 0.973, 0.5039, 0.4279], ["Si", 0.2864, 0.7796, 0.4321], ["Si", 0.4839, 0.9935, 0.4314], ["Si", 0.8401, 0.2702, 0.4577], ["Si", 0.4724, 0.4697, 0.4254], ["Si", 0.7735, 0.7536, 0.4269], ["Ge", 0.1102, 0.3765, 0.388], ["Si", 0.3764, 0.1291, 0.3872], ["Ge", 0.1264, 0.8691, 0.3874], ["Si", 0.3813, 0.6323, 0.3885], ["Ge", 0.631, 0.3524, 0.3909], ["Si", 0.874, 0.1356, 0.3975], ["Ge", 0.6252, 0.8763, 0.3909], ["Si", 0.8728, 0.6267, 0.3799], ["Si", 0.9938, 0.2447, 0.3452], ["Ge", 0.2505, 0.0028, 0.3439], ["Si", 0.0024, 0.7497, 0.3416], ["Ge", 0.2494, 0.5041, 0.3452], ["Si", 0.4986, 0.2517, 0.3432], ["Ge", 0.7529, 0.0073, 0.3473], ["Si", 0.5043, 0.7515, 0.3442], ["Ge", 0.74, 0.493, 0.3431], ["Si", 0.1236, 0.1264, 0.3007], ["Si", 0.3764, 0.3736, 0.3007], ["Si", 0.1236, 0.6264, 0.3007], ["Si", 0.3764, 0.8736, 0.3007], ["Si", 0.6236, 0.1264, 0.3007], ["Si", 0.8764, 0.3736, 0.3007], ["Si", 0.6236, 0.6264, 0.3007], ["Si", 0.8764, 0.8736, 0.3007], ["Si", 0.9986, 0.0014, 0.2587], ["Si", 0.2514, 0.2486, 0.2587], ["Si", 0.9986, 0.5014, 0.2587], ["Si", 0.2514, 0.7486, 0.2587], ["Si", 0.4986, 0.0014, 0.2587], ["Si", 0.7514, 0.2486, 0.2587], ["Si", 0.4986, 0.5014, 0.2587], ["Si", 0.7514, 0.7486, 0.2587], ["Ge", 0.1236, 0.3736, 0.2158], ["Si", 0.3764, 0.1264, 0.2158], ["Ge", 0.1236, 0.8736, 0.2158], ["Si", 0.3764, 0.6264, 0.2158], ["Ge", 0.6236, 0.3736, 0.2158], ["Si", 0.8764, 0.1264, 0.2158], ["Ge", 0.6236, 0.8736, 0.2158], ["Si", 0.8764, 0.6264, 0.2158], ["Si", 0.9986, 0.2486, 0.1718], ["Ge", 0.2514, 0.0014, 0.1718], ["Si", 0.9986, 0.7486, 0.1718], ["Ge", 0.2514, 0.5014, 0.1718], ["Si", 0.4986, 0.2486, 0.1718], ["Ge", 0.7514, 0.0014, 0.1718], ["Si", 0.4986, 0.7486, 0.1718], ["Ge", 0.7514, 0.5014, 0.1718], ["Si", 0.1236, 0.1264, 0.1289], ["Si", 0.3764, 0.3736, 0.1289], ["Si", 0.1236, 0.6264, 0.1289], ["Si", 0.3764, 0.8736, 0.1289], ["Si", 0.6236, 0.1264, 0.1289], ["Si", 0.8764, 0.3736, 0.1289], ["Si", 0.6236, 0.6264, 0.1289], ["Si", 0.8764, 0.8736, 0.1289], ["Si", 0.0004, 0.0056, 0.0831], ["Si", 0.2463, 0.2514, 0.0859], ["Si", 0.0018, 0.4946, 0.0866], ["Si", 0.2527, 0.7502, 0.0853], ["Si", 0.5001, 0.9976, 0.0891], ["Si", 0.7584, 0.2495, 0.0857], ["Si", 0.5001, 0.499, 0.0854], ["Si", 0.7523, 0.7466, 0.0873], ["Ge", 0.1158, 0.365, 0.0383], ["Si", 0.374, 0.1212, 0.0485], ["Ge", 0.1197, 0.8671, 0.0404], ["Si", 0.3751, 0.6212, 0.0414], ["Ge", 0.6305, 0.3722, 0.0428], ["Si", 0.8922, 0.1482, 0.0367], ["Ge", 0.6256, 0.873, 0.0459], ["Si", 0.878, 0.6217, 0.0464], ["Si", 0.9888, 0.2876, 0.9814], ["Ge", 0.273, 0.981, 0.0021], ["Si", 0.0057, 0.7214, 0.9998], ["Ge", 0.2192, 0.524, 0.0016], ["Si", 0.5181, 0.2198, 0.0091], ["Ge", 0.7382, 0.026, 0.0089], ["Si", 0.512, 0.8041, 0.9881], ["Ge", 0.771, 0.491, 0.9988], ["O", 0.0274, 0.5801, 0.4662], ["O", 0.7244, 0.4761, 0.8697], ["O", 0.5405, 0.0553, 0.4723], ["Nb", 0.3429, 0.1736, 0.5756], ["O", 0.3536, 0.9579, 0.792], ["O", 0.2018, 0.4823, 0.6496], ["O", 0.4574, 0.4346, 0.6251], ["O", 0.6188, 0.6503, 0.6955], ["Nb", 0.0961, 0.5368, 0.8245], ["O", 0.3212, 0.2185, 0.6341], ["O", 0.594, 0.2304, 0.9044], ["O", 0.7201, 0.0283, 0.5573], ["Er", 0.067, 0.8184, 0.841], ["O", 0.9186, 0.7667, 0.9617], ["Nb", 0.6453, 0.0112, 0.6068], ["O", 0.2167, 0.2409, 0.4754], ["O", 0.6284, 0.8506, 0.6234], ["O", 0.211, 0.0173, 0.9522], ["O", 0.5017, 0.4928, 0.4758], ["O", 0.4161, 0.5667, 0.7919], ["O", 0.142, 0.7762, 0.6976], ["O", 0.6669, 0.1394, 0.7499], ["O", 0.6274, 0.5516, 0.5545], ["O", 0.7844, 0.0785, 0.6398], ["O", 0.8901, 0.7372, 0.8022], ["Nb", 0.5292, 0.5979, 0.7456], ["O", 0.4169, 0.6832, 0.6397], ["Nb", 0.8306, 0.8579, 0.9172], ["O", 0.8929, 0.7255, 0.7186], ["O", 0.6535, 0.3279, 0.6579], ["O", 0.7556, 0.2268, 0.836], ["Er", 0.1187, 0.262, 0.8669], ["O", 0.047, 0.258, 0.9367], ["O", 0.4392, 0.2844, 0.9722], ["O", 0.2306, 0.7342, 0.4756], ["O", 0.0389, 0.5276, 0.7681], ["O", 0.8871, 0.8487, 0.4439], ["Nb", 0.8186, 0.3782, 0.6644], ["Er", 0.7847, 0.714, 0.6593], ["O", 0.9456, 0.225, 0.4883], ["Er", 0.5989, 0.6325, 0.9035], ["O", 0.7128, 0.2872, 0.484], ["O", 0.3351, 0.5337, 0.5588], ["Er", 0.5056, 0.8147, 0.6796], ["O", 0.9115, 0.997, 0.7079], ["O", 0.1044, 0.6248, 0.9803], ["O", 0.6613, 0.637, 0.7812], ["Nb", 0.3211, 0.5693, 0.6144], ["O", 0.2802, 0.4804, 0.9506], ["Er", 0.7074, 0.7997, 0.8266], ["O", 0.4698, 0.4382, 0.7258], ["O", 0.2501, 0.8353, 0.8726], ["Nb", 0.7896, 0.2339, 0.7773], ["O", 0.6586, 0.3119, 0.571], ["Er", 0.3687, 0.3755, 0.7849], ["O", 0.3462, 0.9358, 0.6773], ["O", 0.2071, 0.2918, 0.5629], ["Nb", 0.3838, 0.369, 0.9256], ["Er", 0.4709, 0.2851, 0.6776], ["O", 0.7821, 0.7092, 0.8869], ["O", 0.964, 0.906, 0.8909], ["Nb", 0.0123, 0.1692, 0.7112], ["O", 0.1878, 0.6816, 0.8115], ["Nb", 0.6175, 0.4474, 0.5988], ["O", 0.1908, 0.6873, 0.6042], ["Nb", 0.1849, 0.9308, 0.6815], ["O", 0.8917, 0.4011, 0.9713], ["Er", 0.1329, 0.3004, 0.6294], ["O", 0.7727, 0.9841, 0.9558], ["O", 0.3496, 0.384, 0.4371], ["Nb", 0.7195, 0.0581, 0.6996], ["Er", 0.6882, 0.4994, 0.4927], ["O", 0.7334, 0.6687, 0.4656], ["Er", 0.0676, 0.5806, 0.695], ["O", 0.4443, 0.7487, 0.7425], ["O", 0.496, 0.4599, 0.8954], ["O", 0.834, 0.2315, 0.7042], ["O", 0.1471, 0.0657, 0.8639], ["O", 0.7493, 0.5231, 0.6305], ["Er", 0.3225, 0.4017, 0.5093], ["O", 0.4585, 0.67, 0.0008], ["O", 0.9897, 0.414, 0.8556], ["Nb", 0.0379, 0.7605, 0.6043], ["O", 0.2378, 0.2117, 0.8043], ["O", 0.1053, 0.0994, 0.6602], ["Er", 0.0462, 0.7619, 0.4864], ["O", 0.7748, 0.9381, 0.7831], ["O", 0.533, 0.7399, 0.8509], ["O", 0.0438, 0.9131, 0.7823], ["O", 0.6931, 0.8924, 0.7024], ["O", 0.2233, 0.43, 0.8331], ["Nb", 0.2902, 0.0946, 0.7682], ["Er", 0.0924, 0.1383, 0.5172], ["O", 0.0254, 0.6382, 0.869], ["O", 0.6065, 0.1166, 0.9866], ["O", 0.7138, 0.936, 0.8789], ["O", 0.9933, 0.7527, 0.55], ["O", 0.1632, 0.0474, 0.7302], ["Er", 0.8424, 0.5752, 0.7631], ["O", 0.9328, 0.3354, 0.6268], ["Er", 0.3724, 0.7575, 0.8122], ["O", 0.1164, 0.9132, 0.6249], ["Nb", 0.9617, 0.0332, 0.6273], ["O", 0.3789, 0.8919, 0.4423], ["O", 0.252, 0.0541, 0.5548], ["O", 0.2953, 0.2645, 0.8951], ["Nb", 0.6351, 0.3308, 0.8606], ["O", 0.995, 0.1151, 0.58], ["O", 0.4333, 0.2611, 0.5327], ["O", 0.8922, 0.8614, 0.6262], ["O", 0.3899, 0.2019, 0.7382], ["Nb", 0.9047, 0.8711, 0.7556], ["O", 0.0817, 0.3163, 0.6986], ["O", 0.5019, 0.0879, 0.5854], ["Nb", 0.2618, 0.9893, 0.896], ["O", 0.7266, 0.5563, 0.9512], ["O", 0.4219, 0.0283, 0.8895], ["Er", 0.5937, 0.036, 0.9185], ["O", 0.9521, 0.189, 0.7721], ["O", 0.8833, 0.4961, 0.7008], ["Er", 0.8893, 0.5297, 0.9023], ["O", 0.5873, 0.7986, 0.9448], ["O", 0.5194, 0.3232, 0.8199], ["O", 0.4014, 0.8991, 0.9795], ["O", 0.5755, 0.0876, 0.669], ["O", 0.7625, 0.3939, 0.7701], ["O", 0.0488, 0.9791, 0.4769], ["O", 0.8606, 0.419, 0.448], ["Er", 0.6083, 0.1628, 0.5217], ["O", 0.9701, 0.6395, 0.6393]]}, "definitions": "The barrier for holes is the channel's valence edge less the insulator's, and that for electrons is the insulator's conduction edge less the channel's. By our own rule, the glass's valence edge passes over one filled level for every 20 anions, which in oxides usually puts it 0.2 to 0.7 eV under the highest, and with nitrogen can put it further. Its conduction edge passes over up to as many empty levels that are spread over fewer than ten atoms.", "run_times": ["r²SCAN and HSE06 on the channel's crystal in our DFT code (8 atoms): 120 s on 16 vCPUs (Intel Xeon).", "melt, quench and vibrations of the glass with PET-MAD, 6 runs (102 atoms): 1,194 to 3,096 s each on 4 vCPUs (AMD EPYC, Intel Xeon).", "r²SCAN relaxation of the glass in our DFT code, 6 runs (102 atoms): 363 to 1,024 s each on 16 vCPUs (AMD EPYC, Intel Xeon).", "levels of the glass in our DFT code, once with HSE06 and twice with dielectric-dependent PBE0, 6 runs (102 atoms): 298 to 572 s each on 16 vCPUs (AMD EPYC, Intel Xeon).", "melt and quench of the insulator on the channel with PET-MAD, 10 runs (218 atoms): 620 to 1,267 s each on 16 vCPUs (AMD EPYC, Intel Xeon).", "r²SCAN relaxation of the stack in our DFT code, 10 runs (218 atoms): 246 to 762 s each on 16 vCPUs (AMD EPYC, Intel Xeon)."]}